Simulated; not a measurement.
{"formula": "AuPO4", "space_group": "C2/c", "property": "surface energy and band edges", "of": {"face": "(0 0 1)", "termination": "half a plane of Au, with O at 0.68 Å beneath it as cut"}, "method": {"name": "r²SCAN on a slab, with HSE06 for the band edges that are marked so", "program": "dft", "known_error": "In our tests on ten faces, ionisation energies were on average 0.4 eV off in HSE06 and 0.8 in r²SCAN, and up to 1.1 and 1.7 too low (MgO), and seven faces' affinities 0.3 and 0.4 eV off on average, and up to 0.9 and 1.2; the surface energy is untested."}, "notes": ["The band edges are the crystal's own, and leave out the face's states in the gap.", "The cut leaves half of one plane on each side, and a face that ends in a whole plane can have very different values.", "The cut breaks 9.0 Au–O (1.98 to 1.99 Å) bonds per nm², for the two new faces together.", "The slab is bare and stoichiometric. A learned potential (PET-OMat) chose its cut and starting positions, from which r²SCAN relaxed it, with its middle held. A reconstruction may have been missed.", "The values leave out spin–orbit coupling.", "The remaining notes are on the crystal's structure and ground state.", "In our tests on compounds of Rh, Ir, Pd, Pt or Au with oxygen or a halogen, the gap in r²SCAN was typically 30 to 50% narrower than HSE06's, which may itself be too wide."], "caution": "Some of these results are doubtful; see the notes after them.", "structure": {"cell": {"a": 7.73, "b": 5.743, "c": 7.73, "beta": 97.72}, "sites": [["Au", "4c", 0.25, 0.25, 0], ["P", "4e", 0, 0.0757, 0.25], ["O", "8f", 0.0205, 0.2267, 0.0882], ["O", "8f", 0.1693, 0.069, 0.7858]], "relaxed_in": "r²SCAN", "starting_structure": "a calculated one from the Materials Project", "slab": {"atoms": 72, "thickness_A": 23.0, "surface_cell": {"a": 5.74, "b": 7.73, "gamma": 90.0}}}, "values": {"surface_energy_J_per_m2": 1.12, "ionisation_energy_eV": 7.0, "electron_affinity_eV": 4.76, "ionisation_energy_hse06_eV": 7.68, "electron_affinity_hse06_eV": 4.11, "gap_at_face_eV": 0.67, "filled_surface_states_above_valence_top_eV": 0.15, "empty_surface_states_below_conduction_bottom_eV": 1.42, "tensile_surface_stress_averaged_over_directions_N_per_m": 0.0, "outer_atoms_move_out_from_slab_middle_A": {"Au": -0.47}}, "ground_state": {"method": "r²SCAN", "program": "dft", "energy_above_hull_meV_per_atom": 0, "magnetic_order": "none"}, "notes_on_the_results": {"notes": ["Relaxing moves O atoms by up to 1.4 Å, so the values are of a face that has rearranged, and may no longer end as it was cut."]}, "run_times": {"this_property": ["The learned potential PET-OMat, first guess at the structure, which DFT may not use (12 atoms): 15 s on 4 vCPUs (AMD EPYC).", "The learned potential PET-OMat, screening and relaxations of candidate slabs, 3 runs (at most 128 atoms): from 2.9 min (1 face) to 12 min (14 faces) on 16 vCPUs (AMD EPYC), summing to 20 min.", "r²SCAN relaxation in a fixed cell (36 atoms, 8 k-points, cell with vacuum, 6 steps): 81 s on 4 vCPUs (Intel Xeon 6975P-C).", "r²SCAN relaxation in a fixed cell (60 atoms, 8 k-points, cell with vacuum, 7 steps): 5 s on one H100 GPU.", "r²SCAN relaxation in a fixed cell, 8 runs (cell with vacuum): from 46 s (48 atoms, 9 k-points, 8 steps) to 15 min (120 atoms, 20 k-points, 10 steps) on 16 vCPUs (Intel Xeon), summing to 44 min.", "r²SCAN single point, 6 runs: from 6 s (12 atoms, 90 k-points) to 76 s (60 atoms, 15 k-points, cell with vacuum) on 4 vCPUs, summing to 3.2 min.", "r²SCAN single point, 17 runs: from 12 s (24 atoms, 54 k-points) to 8.8 min (120 atoms, 48 k-points, cell with vacuum) on 16 vCPUs (Intel Xeon), summing to 44 min.", "r²SCAN single point with band energies, 3 runs (cell with vacuum): from 37 s (60 atoms, 15 k-points, bands at 29 k-points) to 9.8 min (120 atoms, 42 k-points, bands at 17 k-points) on 16 vCPUs, summing to 12 min.", "r²SCAN single point with band energies, 2 runs (12 atoms, bands at 1 k-point): 7 s (48 k-points) and 8 s (63 k-points) on 4 vCPUs (Intel Xeon).", "HSE06 single point with band energies (12 atoms, 63 k-points, bands at 3 k-points): 16 s on 16 vCPUs (Intel Xeon).", "HSE06 single point, 4 runs (cell with vacuum): from 69 s (36 atoms, 6 k-points) to 9.2 min (72 atoms, 10 k-points) on 16 vCPUs (Intel Xeon), summing to 20 min.", "Together these used 38 vCPU-hours and 5 s of an H100.", "These runs were for 5 cuts of its faces together."]}}